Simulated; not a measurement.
{"formula": "BaMg4Au2", "space_group": "P4_2/mnm", "property": "orbital make-up of the electronic states", "method": {"name": "r²SCAN, with Löwdin's projections of the states", "program": "our DFT code", "known_error": "In our tests on 61 crystals, our DFT code and VASP agreed within 0.05 eV on a centre and 1 point on a share nine times in ten, but another choice of orbitals often changes a share by 10 to 60% of itself, and typically moves a centre by 0.1 eV, or by 0.3 for an early metal's d and 0.7 for a metal's p."}, "notes": ["Our DFT code projects the states on free atoms' orbitals, made orthogonal by Löwdin's method, and our own script averages over energy, so counts and shares are approximate.", "A shell's centre is the mean energy of the middle 80% of its filled states, over all its element's atoms, and its marks are the means around their 10% and 90% points. Its count includes its share of the bonds, so a formally empty shell has one too.", "Energies are from the Fermi level, and states are counted down to −12 eV, or −17 for Ba 5p. A shell may have gaps between its marks, so its centre is a mean and needn't be a level. Weight in a distant band can pull a mark far out, and the centre too.", "Densities of states are of both spins, and are converged to about 5%, except beside narrow peaks and in dips. Those at the Fermi level are averaged over about 0.1 eV, so beside a steep edge they take in its tail.", "The empty d shell of Ba is projected on for the shares, and not for the counts.", "The d shell of Ba is wide enough to take in part of the neighbours' states, so its weight at the Fermi level can be too high.", "These states are calculated without spin–orbit coupling, which would split Au 5d and Ba 5p."], "caution": "Some of these results are doubtful; see the notes after them.", "structure": {"cell": {"a": 8.643, "c": 4.482}, "sites": [["Ba", "2a", 0, 0, 0], ["Mg", "8i", 0.1601, 0.5869, 0], ["Au", "4f", 0.2792, 0.2792, 0]], "relaxed_in": "r²SCAN", "starting_structure": "a calculated one, made by putting other elements into a structure from the Materials Project or the Crystallography Open Database and relaxing it with the learned potential PET-OMat"}, "values": {"filled_shells": {"Ba 5p": {"electrons_per_atom": 6.0, "centre_eV": -13.89, "lower_mark_eV": -14.0, "upper_mark_eV": -13.8}, "Au 5d": {"electrons_per_atom": 9.8, "centre_eV": -4.92, "lower_mark_eV": -5.3, "upper_mark_eV": -4.6}}, "states_at_the_fermi_level_per_eV_per_atom": 0.43, "mean_states_per_eV_per_atom_in_ranges_from_the_fermi_level": {"−1.5 to 0 eV": 0.38, "−0.3 to 0 eV": 0.41, "0 to 0.3 eV": 0.41, "0 to 1.5 eV": 0.48}, "shares_at_the_fermi_level_percent": {"Ba 5d": 31, "Au 5d": 3, "the rest": 66}, "states_at_the_fermi_level_per_eV_per_atom_of_its_element": {"Ba 5d": 0.95, "Au 5d": 0.04}}, "ground_state": {"method": "r²SCAN", "program": "our DFT code", "energy_above_hull_meV_per_atom": 0, "magnetic_order": "none"}, "notes_on_the_results": {"notes": ["Within 1.5 eV of the Fermi level the density of states, per eV and atom and averaged over about 0.1 eV, is highest (0.60) at +0.65 eV. Within 1.5 eV of the Fermi level it is lowest (0.30) at −1.05 eV.", "The rest of the states lies in shells that aren't named, such as most elements' outer s, or in no orbital, as between the atoms. At the Fermi level it is so large that the named shells are a poor description. Most metals' empty p shells aren't projected on, so their neighbours' counts and shares take in part of that weight."]}, "run_times": {"this_property": ["Our DFT code, r²SCAN single point with density of states, 2 runs (14 atoms, 128 k-points, 960-point k-mesh for the density of states): 28 s each on 16 vCPUs (AMD EPYC).", "Of these, the runs added for the analysis of the shells (methods run: r²SCAN) used 7.5 vCPU-minutes.", "Of these, the runs added for the analysis of the Fermi level (methods run: r²SCAN) used 7.5 vCPU-minutes.", "A calculation may also rest on runs that weren't added for it."]}}